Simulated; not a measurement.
{"property": "XPS core-level shifts at a defect", "host": "hafnon, HfSiO₄", "formula": "HfSiO4", "space_group": "I4_1/amd", "defect": "F on a site of O next to Si on a site of Hf", "symbol": "F_O–Si_Hf(-1)", "charge": -1, "series": ["Core-level shifts of F in hafnon, HfSiO₄", "Core-level shifts of the host's atoms around a guest on a site of O next to Si on a site of Hf in hafnon, HfSiO₄"], "method": "Every value is calculated by DFT, and not measured, in the plane-wave PAW program VASP 6.6.1. The cell has 180 sites, on a lattice from r²SCAN in our DFT code, with one mean-value k-point, a cutoff of 410 eV and the PAW files F, Hf_sv_GW, O and Si_GW. The start is the lowest state of this charge in an earlier search of many sites, shapes and spins, in r²SCAN and HSE06. Its relaxation is in the meta-GGA r²SCAN, as a closed shell. That state's bonds, charges and core levels are used to choose at most three atoms, within 5.5 Å of the defect. On that structure, r²SCAN, the screened hybrid HSE06 and the GGA PBEsol give each one's binding energy as the difference of two total energies (ΔSCF), without and with a whole core hole. Its electron leaves the cell, the valence electrons relax, and the atoms and the other core electrons are held. The hole has no spin, and there is no spin–orbit coupling. Such an energy holds a constant of the PAW file, so only its shift is given, from a reference in the same supercell. Our own code aligns each cell with the perfect one by its far atoms' core levels, and takes out the potential of a charged defect's images, as Kumagai and Oba's point charges (Phys. Rev. B 89, 195205) in the crystal's calculated static permittivity. Bader charges are from critic2, with the smooth valence density summed in the whole density's basins, so they can differ from all-electron ones. The warm-ups start from neutral atoms' density, which in a charged cell draws a harmless warning from VASP's mixer (BRMIX).", "definitions": "A positive shift is to a higher binding energy. It's that between two peaks of one sample, with one Fermi level, in the limit of few defects. A defect that moves the Fermi level also moves all the peaks together, which isn't counted. A charged defect's own potential is counted, with no screening by free carriers or by a nearby defect of the other sign. The initial-state part is from the Kohn–Sham core level in the ground state, and the screening part is the rest, which is negative where the electrons screen the hole better than at the reference. The final state is the one that an SCF with a closed shell reached, and there are no satellites, widths or intensities. Few atoms lie beside a dilute defect, so a shift doesn't show that its peak could be seen. A small v is a vacancy.", "lab_check": "This method missed its lab check, whose mark was a mean miss of 25%. On 36 shifts of a host's atom with one or two known bonds changed, r²SCAN's mean miss was 0.63 eV, or 56% of the measured shifts' mean size (59% in HSE06 and 52% in PBEsol). Of the 34 that were measured at 0.3 eV or more, it gave 33 the right sign and 1 almost no shift, but it gave the smaller shift of Si–H in silicon the wrong sign. All are lines of O, C, Si, Ge or As, so no metal's line was checked, and none was measured at a lone defect in a bulk crystal. They are of the same bond at a surface, at an interface or in a film, where its strain, screening and charge differ. Our shift was too large in 13 of the 14 where our defect was charged (mostly O–H), and too small in 15 of the 22 where it was neutral. On 6 shifts between two forms of a guest, mostly in heavily doped or implanted samples, r²SCAN's mean miss was 2.55 eV (89%), with every sign right. Most of that miss is from two shifts in SiO₂ between forms of opposite charge, which it made about 2.5 times too large.", "known_error": "In our tests in r²SCAN, a cell about twice as large moved 35 shifts at 16 charged defects by a mean 0.02 eV (1.5% of their mean size) and at most 0.08, and 12 shifts at 6 neutral ones by a mean 0.04 eV (6%) and at most 0.15, at a deep defect in silicon. A cutoff of 600 eV with harder PAW files for the light elements moved 20 shifts by a mean 0.01 eV (0.7%). Like atoms' core levels in the perfect cells differ by up to 0.04 eV, and mostly by under 0.01, so a shift of under 0.1 eV means little. Searching 61 defects again, with three times the random moves, found a lower state at 7 of their 183 stable charges (4%).", "notes": ["In our tests on a few gas molecules, the frozen core of this PAW file for Si made Si 2p shifts about 10% larger than all-electron ΔSCF's in PySCF with bonds to F or Cl, and about 20% with bonds to O."], "lines": [{"line": "F 1s", "atom": "F2", "which": "the defect's own F", "neighbours_in_r²SCAN": "1 Si at 1.62 Å and 1 Hf at 2.36 Å", "Bader_charge_in_r²SCAN_e": -0.86, "against": "the line of F_O(+1) in the same crystal", "shift_eV": {"r²SCAN": -1.73, "HSE06": -1.72, "PBEsol": -1.6}, "agreement_between_methods": "The three methods agree on the sign. They span 0.13 eV, or 8% of their mean size.", "parts_in_r²SCAN_eV": {"initial_state": -1.73, "screening": 0.0}, "alignment_and_images_included_in_r²SCAN_eV": -0.6, "reference_sites_in_r²SCAN": [{"neighbours": "1 Si at 1.68 Å and 2 Hf at 2.28 to 2.52 Å", "Bader_charge_e": -0.86}]}, {"line": "Si 2p", "atom": "Si1", "which": "part of the defect itself, on no site of Si's own or sharing one", "neighbours_in_r²SCAN": "3 O at 1.83 to 1.96 Å", "Bader_charge_in_r²SCAN_e": 1.77, "against": "the line of Si in the perfect crystal", "shift_eV": {"r²SCAN": -1.6, "HSE06": -1.41, "PBEsol": -1.32}, "agreement_between_methods": "The three methods agree on the sign. They span 0.28 eV, or 19% of their mean size.", "parts_in_r²SCAN_eV": {"initial_state": -1.66, "screening": 0.06}, "alignment_and_images_included_in_r²SCAN_eV": -0.32, "reference_sites_in_r²SCAN": [{"neighbours": "4 O at 1.62 Å", "Bader_charge_e": 3.19}]}, {"line": "O 1s", "atom": "O5", "which": "the O whose bonds the defect changes most, or one of several such, which is on or near a site of its own, 1.9 Å from the nearest part of the defect", "neighbours_in_r²SCAN": "2 Si at 1.63 to 1.90 Å and 1 Hf at 2.23 Å", "Bader_charge_in_r²SCAN_e": -1.59, "against": "the line of O in the perfect crystal", "shift_eV": {"r²SCAN": -0.33, "HSE06": -0.37, "PBEsol": -0.33}, "agreement_between_methods": "The three methods agree on the sign. They span 0.04 eV, or 12% of their mean size.", "parts_in_r²SCAN_eV": {"initial_state": -0.22, "screening": -0.11}, "alignment_and_images_included_in_r²SCAN_eV": -0.31, "reference_sites_in_r²SCAN": [{"neighbours": "1 Si at 1.62 Å and 2 Hf at 2.12 to 2.26 Å", "Bader_charge_e": -1.48}]}], "structure_in_r²SCAN": {"shape": "One Si lies 0.48 Å from an 8-fold site of Hf, with 3 O at 1.83 to 1.96 Å. One F lies on a 3-fold site of O, with 1 Si at 1.62 Å and 1 Hf at 2.36 Å. Those two atoms are 2.69 Å apart.", "largest_force_eV_per_Å": 0.04, "nearest_and_most_shifted_atoms": {"columns": "atom, x, y and z (Å from the defect's middle), Bader charge (e), and initial-state shift (eV; F 1s, Hf 4f, O 1s and Si 2p) from its own site in the perfect crystal, or for one of the defect's own atoms from its reference", "rows": ["Si1 -1.296 0.136 -0.331 +1.77 -1.66", "F2 1.296 -0.136 0.331 -0.86 -1.73", "Si3 2.533 -0.121 1.378 +3.19 +0.32", "O4 -3.052 0.023 0.157 -1.59 +0.12", "O5 -1.136 2.010 -0.573 -1.59 -0.22", "O6 -2.105 -0.026 -2.104 -1.57 -0.02", "O7 3.646 -0.119 0.230 -1.49 -0.05", "Hf8 2.402 -0.121 -1.755 +2.74 -0.23", "O9 -0.973 -2.339 -0.547 -1.47 -1.46", "O10 -0.953 1.223 1.934 -1.48 -1.01", "O11 2.425 -1.340 2.412 -1.49 -0.01", "O12 2.418 1.106 2.403 -1.49 +0.01", "O13 0.475 -0.092 -2.309 -1.47 -0.93", "O14 2.366 -2.166 -1.252 -1.48 -0.15", "O15 2.366 1.927 -1.247 -1.49 -0.14", "O16 -0.922 -1.455 1.977 -1.47 -1.30", "Si17 -0.910 -0.111 2.820 +3.19 -0.80", "Hf18 -0.916 -3.326 1.279 +2.72 -0.80", "Si19 -0.921 -3.464 -1.669 +3.18 -0.79"]}, "references": {"F_O(+1)": "One F lies on a 3-fold site of O, with 1 Si at 1.68 Å and 2 Hf at 2.28 to 2.52 Å."}, "primitive_cell_Å": ["3.2906 3.2906 2.9854", "-3.2906 -3.2906 2.9854", "3.2906 -3.2906 -2.9854"], "supercell_matrix": [[3, 1, 1], [-1, 0, 2], [-2, -3, -2]], "nearest_image_Å": 13.7}, "run_times": ["r²SCAN relaxation in VASP, with core levels and a triplet's single point, 2 runs (180 atoms): 2,330 to 2,757 s each on 16 vCPUs (AMD EPYC).", "r²SCAN relaxation of the perfect cell in VASP, with core levels (180 atoms): 632 s on 16 vCPUs (AMD EPYC).", "r²SCAN single point in VASP, and its Bader charges in critic2, 3 runs (180 atoms): 324 to 389 s each on 16 vCPUs (AMD EPYC, Intel Xeon).", "r²SCAN single points without a core hole and with each, in VASP, from a semilocal warm-up, 4 runs (180 atoms): 662 to 3,024 s each on 16 vCPUs (AMD EPYC, Intel Xeon).", "HSE06 single point without a core hole, in VASP, from a semilocal warm-up, 3 runs (180 atoms): 2,111 to 2,858 s each on 16 vCPUs (AMD EPYC).", "HSE06 single point with a core hole, in VASP, from a semilocal warm-up, 6 runs (180 atoms): 1,585 to 3,830 s each on 16 vCPUs (AMD EPYC, Intel Xeon).", "PBEsol single points without a core hole and with each, in VASP, from a semilocal warm-up, 4 runs (180 atoms): 499 to 907 s each on 16 vCPUs (AMD EPYC, Intel Xeon).", "PBEsol single point without a core hole, in VASP, from a semilocal warm-up (180 atoms): 259 s on 16 vCPUs (AMD EPYC)."]}